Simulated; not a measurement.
{"formula": "Sm2Ta2O7Cl2", "space_group": "C2/m", "property": "electric field gradients and quadrupole couplings", "method": {"name": "r²SCAN", "program": "our DFT code", "known_error": "In our tests on 74 crystals, 83 quadrupole couplings of various elements lay typically 10% from the measured ones, and within 25% four times in five, though small ones can be far off."}, "notes": ["The gradients are for atoms at rest. Vzz is the tensor's principal value of largest size. A coupling is the size of eQVzz/h, for the isotope's tabulated quadrupole moment Q (Stone, IAEA, INDC(NDS)-0833, 2021). A site's number counts its element's sites in the structure's order.", "Spin–orbit coupling is left out, which can move the gradients at and beside Ta. In our tests it moved some heavy elements' by next to nothing, and Bi's in Bi₂Se₃ by over half.", "Any hyperfine field from the 4f moments of Sm is left out.", "The remaining notes are on the crystal's structure and ground state.", "Sm is calculated as trivalent, with its 4f electrons held in the core, so their moment and levels are left out. Its PAW file is pslibrary's, regenerated with an added f projector that was set by agreement with VASP.", "Sm's empty 4f level may really lie below the conduction band, and narrow the gap.", "The gap in r²SCAN is usually too narrow, unless a real 4f level lies inside it.", "The ground state's values with spin–orbit coupling are our DFT code's without it, plus the changes that VASP finds in r²SCAN, since our DFT code can't add it with our PAW files that hold 4f electrons in the core."], "caution": "Some of these results are doubtful; see the notes after them.", "values": {"sites": {"Sm": {"Vzz_1e21_V_per_m2": null}, "Ta": {"Vzz_1e21_V_per_m2": 14.6, "asymmetry": 0.06, "isotope": "181Ta", "quadrupole_coupling_size_MHz": 1121, "highest_NQR_line_MHz": 240}, "O1": {"Vzz_1e21_V_per_m2": 2.41, "asymmetry": 0.04, "isotope": "17O", "quadrupole_coupling_size_MHz": 1.49, "highest_NQR_line_MHz": 0.447}, "O2": {"Vzz_1e21_V_per_m2": 0.84, "asymmetry": 0.04, "isotope": "17O", "quadrupole_coupling_size_MHz": 0.522, "highest_NQR_line_MHz": 0.157}, "O3": {"Vzz_1e21_V_per_m2": 2.4, "asymmetry": 0.54, "isotope": "17O", "quadrupole_coupling_size_MHz": 1.48, "highest_NQR_line_MHz": 0.423}, "O4": {"Vzz_1e21_V_per_m2": -2.88, "asymmetry": 0.83, "isotope": "17O", "quadrupole_coupling_size_MHz": 1.78, "highest_NQR_line_MHz": 0.485}, "Cl": {"Vzz_1e21_V_per_m2": 3.55, "asymmetry": 0.94, "Vzz_axis": "at 38° to its shortest bond (to Sm)", "isotope": "35Cl", "quadrupole_coupling_size_MHz": 7.02, "highest_NQR_line_MHz": 3.99}}}, "structure": {"cell": {"a": 15.309, "b": 3.902, "c": 6.87, "beta": 113.84}, "sites": [["Sm", "4i", 0.3071, 0, 0.3369], ["Ta", "4i", 0.0348, 0, 0.2994], ["O", "2a", 0, 0, 0], ["O", "4i", 0.0819, 0, 0.6547], ["O", "4i", 0.1761, 0, 0.4333], ["O", "4i", 0.4532, 0, 0.6592], ["Cl", "4i", 0.3211, 0, 0.9342]], "relaxed_in": "r²SCAN", "starting_structure": "a calculated one from the Materials Project"}, "ground_state": {"method": "r²SCAN", "program": "our DFT code", "energy_above_hull_meV_per_atom": 0, "magnetic_order_without_4f_moments": "none"}, "notes_on_the_results": {"notes": ["In 10²¹ V/m², Vzz comes out as +3.11 (asymmetry 0.09) at Sm. That isn't given as a value, since the 4f electrons are frozen as a round shell, which leaves out their own gradient.", "By Löwdin's projections, Cl's p orbital along the axis of Vzz holds 1.78 electrons, and the two across it 1.85 each on average. These counts move charge from anions to cations, so they compare only between sites with like neighbours, and to about 0.03 electron. In our tests an imbalance of under 0.2 electron followed the gradient poorly.", "Where the asymmetry is near 1, Vzz's sign and axis say little."]}, "run_times": {"this_property": ["Our DFT code, r²SCAN single point with electric field gradients (13 atoms, 192 k-points): 17 s on 4 vCPUs (AMD EPYC).", "Our DFT code, r²SCAN single point (13 atoms, 192 k-points): 27 s on 4 vCPUs (AMD EPYC).", "Together these used 2.9 vCPU-minutes."]}}